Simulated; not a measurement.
{"formula": "Rb2BaMgF6", "space_group": "P2_1/c", "property": "relaxed structure and formation energy", "method": {"name": "r²SCAN", "program": "dft", "known_error": "On oxides and halides in our tests, it missed measured formation enthalpies by 0.07 eV per atom and volumes by 1% on average. Its competing phases and elements may have used any of our builds. Put on one zero, their energies agreed within 0.13 meV per atom in nine of ten, but about one magnetic run in fifty ended in another state."}, "notes": ["A learned potential took the relaxation's first steps, and DFT finished it. No distortion of lower symmetry was looked for, except any that an order of spins or orbitals brings, so the crystal may be unstable against one.", "The hull is built from a list of measured and predicted phases of these elements, in the same method. Most of those were relaxed by a learned potential and then loosely by DFT, which in a few left the potential's cell as it was.", "A label such as F1 counts that element's sites, in the structure's order.", "The formation energy is relative to bcc Rb, bcc Ba, hcp Mg and F₂ molecules.", "Our list of phases has no other structure of this formula, so none was compared.", "The gap of a halide in r²SCAN is typically 25 to 35% too narrow, by our tests."], "structure": {"cell": {"a": 6.355, "b": 6.309, "c": 10.902, "beta": 124.86}, "sites": [["Rb", "4e", 0.2594, 0.0233, 0.7529], ["Ba", "2a", 0, 0, 0], ["Mg", "2d", 0.5, 0, 0.5], ["F", "4e", 0.218, 0.0122, 0.2811], ["F", "4e", 0.2888, 0.6949, 0.0336], ["F", "4e", 0.3447, 0.2501, 0.0348]], "relaxed_in": "r²SCAN", "before_relaxation": {"source": "a calculated one from the Alexandria database", "space_group": "P2_1/c", "cell": {"a": 6.427, "b": 6.436, "c": 11.083, "beta": 124.86}, "sites": [["Rb", "4e", 0.2583, 0.0256, 0.7516], ["Ba", "2a", 0, 0, 0], ["Mg", "2d", 0.5, 0, 0.5], ["F", "4e", 0.2173, 0.0162, 0.2806], ["F", "4e", 0.2827, 0.6911, 0.0323], ["F", "4e", 0.3481, 0.2477, 0.0357]]}}, "values": {"formation_energy_eV_per_atom": -3.542, "energy_above_hull_meV_per_atom": 70, "cohesive_energy_eV_per_atom": 4.59, "band_gap_eV": 7.18, "gap_is_direct": false, "least_direct_gap_eV": 7.22, "density_g_per_cm3": 4.14, "volume_Å3_per_atom": 17.93, "magnetic_order": "none", "dimensions_of_bonding": 3, "is_polar": false, "nearest_neighbours_Å": {"Mg–F": 2.0, "Ba–F": 2.54, "Rb–F": 2.83}, "neighbours": {"Rb": "9 F at 2.83 to 3.42 Å [2 more F at 3.55 to 3.61 Å]", "Ba": "6 F (4 at 2.54 and 2 at 2.55 Å) [BaF₆ octahedron]", "Mg": "6 F (2 at 2.00 and 4 at 2.01 Å) [MgF₆ octahedron]", "F1": "1 Mg at 2.01 Å, 1 Ba at 2.54 Å and 3 Rb (1 at 2.85, 1 at 2.97 and 1 at 3.42 Å)", "F2": "1 Mg at 2.00 Å, 1 Ba at 2.54 Å and 3 Rb (1 at 2.86, 1 at 3.03 and 1 at 3.26 Å)", "F3": "1 Mg at 2.01 Å, 1 Ba at 2.55 Å and 3 Rb (1 at 2.83, 1 at 3.08 and 1 at 3.14 Å)"}, "shortest_distances_of_other_pairs_Å": {"Rb–Mg": 3.73, "Rb–Ba": 3.76}, "lowest_mixture_of_other_formulas": [{"formula": "Rb2MgF4", "space_group": "I4/mmm", "share_of_atoms": 0.7, "formation_energy_eV_per_atom": -3.368, "structure_is_from": "the Materials Project"}, {"formula": "BaF2", "space_group": "Fm-3m", "share_of_atoms": 0.3, "formation_energy_eV_per_atom": -4.183, "structure_is_from": "the Materials Project"}], "energy_above_that_mixture_meV_per_atom": 70}, "notes_on_the_results": {"notes": ["Through its 6 F, Ba shares corners with 6 Mg. Through its 6 F, Mg shares corners with 6 Ba. That count leaves out Rb.", "No moments survive from a start with parallel spins.", "The band gap is indirect, from a point near k = (0.5, 0.2, 0) to Γ. The least direct gap lies at Γ. Here k is in the reciprocal axes of the conventional cell."]}, "run_times": {"relaxation_and_ground_state": ["The learned potential PET-MAD, first guess at the structure, which DFT may not use (20 atoms): 8 s on 4 vCPUs (AMD EPYC).", "r²SCAN single point (20 atoms, 24 k-points, spin-polarised): 28 s on 4 vCPUs (Intel Xeon).", "r²SCAN single point (20 atoms, 120 k-points): 27 s on 16 vCPUs (Intel Xeon).", "r²SCAN relaxation (20 atoms, 24 k-points, 5 steps): 22 s on 16 vCPUs (Intel Xeon).", "r²SCAN single point with band energies (20 atoms, 24 k-points, bands at 85 k-points): 13 s on 16 vCPUs (Intel Xeon).", "r²SCAN single point with band energies (20 atoms, 24 k-points, bands at 14 k-points): 20 s on 4 vCPUs (Intel Xeon).", "Together these used 20 vCPU-minutes."]}}